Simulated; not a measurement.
{"formula": "CaRuB", "space_group": "P-6m2", "property": "optical response and colour of a metal", "method": {"name": "r²SCAN", "program": "dft", "known_error": "In our tests on 21 metals, its reflectance near 633 nm missed the measured one by 4 percentage points in the median, but by 19 to 28 in copper, TiN and AuAl₂, and in an earlier test by 38 in VN."}, "notes": ["The spectrum is that of independent particles, without local fields or spin–orbit coupling. The free electrons' damping isn't calculated, but taken as 0.1 eV. The transitions between bands are smeared by 0.1 eV, and their lifetimes, which would smooth peaks and dips, are left out.", "A reflectance is a flat surface's at normal incidence, and the colour is that of its mirror reflection in daylight. They and ε are means over polarisations. The film is free-standing and has that mean ε, and the sunlight is AM1.5G. The sphere is far smaller than the wavelength, and a value for a range is a mean over photon energy. The dip is the lowest clear local minimum from 390 to 750 nm, and its place is only rough.", "The lowest plasmon is taken as the first energy at which ε₁ rises through zero with an ε₂ under 2, or under 5 if that zero is sharp. The strongest peak of energy loss can lie far higher. Over 8 eV ε₁ often grazes zero, so the plasmon can be many eV wide, and another zero could have counted. Its energy hasn't been tested against measurement."], "caution": "The crystal's structure or ground state is in some doubt; see the notes after the results.", "structure": {"cell": {"a": 3.576, "c": 4.448}, "sites": [["Ca", "1a", 0, 0, 0], ["Ru", "1d", "1/3", "2/3", 0.5], ["B", "1f", "2/3", "1/3", 0.5]], "relaxed_in": "r²SCAN", "starting_structure": "a calculated one from the Alexandria database"}, "values": {"unscreened_plasma_energy_of_free_electrons_eV": 5.67, "least_unscreened_plasma_energy_over_polarisations_eV": 2.77, "polarisation_of_plasmon_and_onset": "across c", "lowest_plasmon_eV": 8.76, "interband_onset_eV": 0.9, "reflectance_percent": {"450 nm": 47, "550 nm": 52, "633 nm": 48, "650 nm": 47}, "permittivity_at_633_nm": {"ε1": 7.2, "ε2": 19}, "dip_in_reflectance": {"wavelength_nm": 420, "reflectance_percent": 43}, "interband_ε2": {"0.5 eV": 0.01, "0.75 eV": 0.25, "1 eV": 3.6, "1.25 eV": 9.8, "1.5 eV": 11, "2 eV": 19, "3 eV": 11, "5 eV": 5.6}, "colour_CIELAB": {"L*": 77, "a*": -5, "b*": 5, "C*": 7}, "sunlight_absorbed_by_an_opaque_piece_percent": 47, "daylight_through_a_10_nm_film_percent": 23, "width_of_hyperbolic_range_eV": 0.47, "absorption_of_a_small_sphere_in_water_um2_per_um3": {"400 to 700 nm": 16, "700 to 1350 nm": 7.7}, "mean_interband_ε2_from_800_to_2500_nm": 5.0}, "ground_state": {"method": "r²SCAN", "program": "dft", "energy_above_hull_meV_per_atom": 82, "magnetic_order": "none"}, "notes_on_the_results": {"notes": ["The free electrons' plasma energy is 5.67 eV (6.7 across c and 2.8 along c). The plasmon is given for light polarised across c, where the crystal conducts best. That polarisation's ε₁ first rises through zero at 1.49 eV, but with an ε₂ of 10 that is too damped to count as a plasmon. The lowest zero that is sharp, or has little loss, is the plasmon at 8.76 eV. By axis, the lowest plasmons are: none under 8 eV (a zero at 1.49 eV is too damped) across c and 0.65 eV along c.", "Up to 8 eV, the mean ε₂ of the transitions between bands has a local peak of 20 at 2.2 eV. For light polarised across c, the ε₂ of the transitions between bands first reaches 1 at 0.90 eV. A clear window, in which it stays under 1 just above the plasmon, is looked for only where the plasmon lies under 5 eV.", "At 633 nm, depending on the polarisation, it reflects 47% across c and 50% along c, a contrast of 2 points by the unrounded values.", "Between 0.5 and 5 eV, a small sphere of it in water absorbs with its most prominent peak at 1.44 eV, where its cross-section for each volume is 11 μm² per μm³ and ε is −1.8 + 10i for the polarisation that absorbs most. By 5 eV that cross-section has risen further, to 91. The sphere's plasmon needs ε₁ near −3.5 and a small ε₂.", "From 0.70 eV to 1.17 eV the crystal is hyperbolic: ε₁ is negative for one polarisation and positive for another, and in both larger in size than ε₂. The loss matters least at 0.88 eV, where ε is −36 + 7.2i across c and 12 + 2.6i along c. Its lower end is set by the positive ε₁, and just beyond it ε is 2.6 + 2.6i along c. Its upper end is set by the negative ε₁, and just beyond it ε is −10 + 10i across c.", "The remaining notes are on the crystal's structure and ground state.", "The crystal lies 82 meV per atom above another structure of this formula, one from Alexandria in space group P4/nmm."]}, "run_times": {"this_property": ["r²SCAN single point with independent-particle optics (3 atoms, 1,440 k-points, 41 bands, k·p interpolation between the k-points): 51 s on 4 vCPUs (Intel Xeon)."]}}